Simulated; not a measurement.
{"formula": "VSe2", "space_group": "P-3m1", "property": "vacancy", "of": {"defect": "V vacancy", "charge": 0}, "method": {"name": "r²SCAN+rVV10 supercell, relaxed in a fixed cell", "program": "dft", "known_error": "In 25 pure metals the vacancy's energy was 0.3 eV from the measured one on average and up to 1.1 eV off; no alloy or metallic compound was checked, and of magnetic compounds only two oxides, whose O vacancies were 0.3 and 0.9 eV too high."}, "notes": ["It is in a ferromagnetic supercell of 54 atoms that repeats every 10.2 Å.", "In the compound the chemical potential of V is at most its element's, and wherever it is lower, the vacancy costs less by as much.", "The remaining notes are on the crystal's structure and ground state.", "Without a U, r²SCAN+rVV10 can turn an insulating sulfide or selenide with moments into a metal, as r²SCAN did GaV₄S₈ in our tests, though most such metals had no gap in HSE06 either.", "r²SCAN+rVV10 can give a metal moments that are too large, or that the real one lacks, and can choose the wrong order."], "caution": "The crystal's structure or ground state is in some doubt; see the notes after the results.", "structure": {"cell": {"a": 3.407, "c": 6.127}, "sites": [["V", "1a", 0, 0, 0], ["Se", "2d", "1/3", "2/3", 0.2498]], "relaxed_in": "r²SCAN+rVV10", "starting_structure": "a calculated one from the Materials Project"}, "values": {"formation_energy_with_its_atom_put_in_its_element_eV": 3.75, "the_same_with_no_atom_moved_eV": 4.44, "element_as": "bcc V (space group Im-3m)", "change_of_net_moment_muB": -3.4}, "ground_state": {"method": "r²SCAN+rVV10", "program": "dft", "energy_above_hull_meV_per_atom": 11, "magnetic_order": "ferromagnetic", "kind_of_order_is_decided_in_this_method": false}, "notes_on_the_results": {"notes": ["Relaxing moves the nearest atoms: 6 Se by between 0.50 Å inwards and 0.18 Å outwards. The only distance that shortens by 0.4 Å or more, to under 3.6 Å, is Se–Se, from 3.64 to 2.39 Å.", "The vacancy is set against the supercell relaxed without it, which lies 0.07 eV under the undistorted crystal. A learned potential (PET-OMat) gave DFT its first guess. It also pushed the atoms around this vacancy to look for other minima, and the lowest that it reached in that way led DFT to the form that counts. Such a search can miss a still lower one. Also relaxed: the same site from its first guess, 0.43 eV higher (its largest move is V's 0.17 Å). That comparison is only on the relaxation's coarser k-points.", "The remaining notes are on the crystal's structure and ground state.", "Another structure of this formula, one built by analogy with a form of TaSe₂, in space group R3m, lies 5 meV per atom below the crystal.", "The magnetic order is undecided, since the lowest states are too close to rank with confidence."]}, "run_times": {"this_property": ["The learned potential PET-OMat, relaxations of a supercell with a vacancy (53 atoms, 1 defect position): 33 s on 16 vCPUs (Intel Xeon).", "r²SCAN+rVV10 relaxation in a fixed cell, 3 runs (18 k-points, spin-polarised): from 76 s (53 atoms, 6 steps) to 8.7 min (54 atoms, 13 steps) on 16 vCPUs (AMD EPYC), summing to 13 min.", "r²SCAN+rVV10 single point, 3 runs (spin-polarised): from 51 s (3 atoms, 2,592 k-points) to 6.5 min (53 atoms, 144 k-points) on 16 vCPUs (AMD EPYC), summing to 9.1 min.", "r²SCAN+rVV10 single point (3 atoms, 324 k-points, spin-polarised): 20 s on 4 vCPUs (AMD EPYC).", "r²SCAN+rVV10 single point (54 atoms, 144 k-points, spin-polarised): 7.4 min on 32 vCPUs (AMD EPYC).", "Together these used 9.9 vCPU-hours.", "Its runs, timed or not, include those on the perfect crystal, but not any shared ones behind its element's energy."]}}